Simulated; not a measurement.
{"material": "Pmmn Cu₃Sn(100) on P-42₁c Pd₄S(110)", "family": "joints between two conductors", "design": {"substrate": "Pd4S", "film": "Cu3Sn", "fit": 1}, "method": "One abrupt interface between two stoichiometric slabs in vacuum, at 0 K, with the film strained to the substrate. Indices are on the axes of each space group's standard setting. Each crystal was relaxed beforehand in r²SCAN+rVV10 in VASP. The learned potential PET-MAD ranked its faces and endings, and with D3 chose the arrangement, and but for magnetic metals and some other magnets set the film's thinning and inner displacements and each slab's far face, which DFT holds as they are. r²SCAN+rVV10 in our DFT code (PAW, 480 eV, dipole correction) relaxed up to 6 Å on each side of the interface, and the same atoms of each slab alone, for up to three pairs of endings. The values are those of the pair with the highest work of separation less the cost of its two cuts, which is the potential's less what the bare slabs gain in DFT.", "check_against_measurements": {"summary": "The works were compared with published values for 30 pairs. The 6 pairs of solid elements, whose values rest on estimated surface energies, were 0.27 J/m² off (root mean square), but the 24 of a metal on a carbide, nitride or boride, mostly measured as liquid drops and then raised by 28% (the median by which the solid metals' calculated surface energies exceed their liquids' measured surface tensions), were 1.3 J/m² too high on average, and their differences hardly beat predicting none (1.15 against 1.26 J/m²). The work functions of 41 faces, nearly all of elements, were 0.31 eV off, and 0.11 eV too low on average. Works between other compounds, and the distance, are unchecked. About a fifth of the library was added after this comparison: most of its magnets, ordered alloys and semimetals, every crystal of over 24 atoms, and those with Pr, Nd or a noble gas.", "properties": {"work of separation": {"bar": "missed, with an error in a change of 1.18 J/m², against a bar of 0.45 and 1.44 for predicting no change", "least_change_taken_as_resolved": "1.45 J/m²"}, "contact potential": {"bar": "missed, with an error in a change of 0.41 eV, against a bar of 0.30 and 0.82 for predicting no change", "least_change_taken_as_resolved": "0.45 eV"}}}, "warnings": ["Nothing tests how far the two crystals would react in time, or whether this interface could be grown. Other faces, endings or oxygen contents can give very different values."], "caution": "Some of these results are doubtful; see the notes after them.", "substrate": {"formula": "Pd4S", "space_group": "P-42_1c", "lattice_lengths_A": [5.136, 5.136, 5.599], "face": "(110)", "cells_in_the_ending": 1, "outer_planes_before_relaxing": "Pd₂, Pd₂ at 0.6 Å, Pd₂ at 1.7 Å, S₂ at 2.1 Å", "on_the_relaxed_bare_face": "each element's outermost atom lies at a depth of 0.0 Å for Pd and 1.8 Å for S", "bare_work_function_eV": 4.79}, "film": {"formula": "Cu3Sn", "space_group": "Pmmn", "lattice_lengths_A": [4.282, 5.459, 4.757], "face": "(100)", "cells_in_the_ending": 1, "outer_planes_before_relaxing": "Cu₃Sn, Cu₃Sn at 2.1 Å", "on_the_relaxed_bare_face": "each element's outermost atom lies at a depth of 0.0 Å for Sn and 0.3 Å for Cu", "note": "The lattice lengths are the unstrained crystal's, and the bare levels the strained film's.", "bare_work_function_eV": 4.73}, "fit": "3 cells of Cu₃Sn(100) on 2 of Pd₄S(110), with [010] along [001], in 81.3 Å² and 152 atoms; the film is strained by +2.6% and +1.8% in the plane and −1.7% along its normal", "values": {"work_of_separation_J_per_m2": 3.12, "shortest_distance_across_A": 2.57, "contact_potential_eV": -0.06}, "standard_errors": {}, "definitions": {"work_of_separation_J_per_m2": "The energy to part the interface into two relaxed slabs, with the film still strained.", "shortest_distance_across_A": "The shortest distance between an atom of the substrate and one of the film.", "contact_potential_eV": "The film's work function less the substrate's, on the bare faces that join."}, "search": ["the learned potential PET-MAD, with D3's dispersion, relaxed 32 placings of 2 pairs of endings, and has a work of separation of 3.30 J/m² for this one", "Pd₄S ends, before relaxing and in one cell of its face, in Pd₂, Pd₂ at 0.6 Å, Pd₂ at 1.7 Å, S₂ at 2.1 Å", "Cu₃Sn ends, before relaxing and in one cell of its face, in Cu₃Sn, Cu₃Sn at 2.1 Å"], "other_endings": ["in the same DFT with Pd₄S ending in Pd₂, S₂ at 0.4 Å, Pd₂ at 0.9 Å, Pd₂ at 1.9 Å, which ranks 1.13 J/m² behind: contact potential −0.34 eV and work of separation 1.99 J/m², with a bare work function of 5.07 eV for Pd₄S and Cu–S nearest across (its joined cell's furthest atom, of Pd, moved 0.56 Å)"], "bonding": "shortest distance across 2.57 Å (Cu–Pd, the film's atom first); contacts within 1.17 times their covalent radii and 0.7 Å of both atoms' shortest: Cu–Pd 33.2 per nm² at 2.57–3.01 Å, Sn–Pd 11.1 per nm² at 2.62–2.83 Å", "structure": {"cell_A": [[5.599, 0.0, 0.0], [0.0, 14.526, 0.0], [0.0, 0.0, 40.32]], "symbols": "Pd Pd S S Pd Pd Pd Pd Pd Pd Pd Pd S S Pd Pd Pd Pd Pd Pd Pd Pd S S Pd Pd Pd Pd Pd Pd Pd Pd S S Pd Pd Pd Pd Pd Pd Pd Pd S S Pd Pd Pd Pd Pd Pd Pd Pd S S Pd Pd Pd Pd Pd Pd Pd Pd S S Pd Pd Pd Pd Pd Pd Pd Pd S S Pd Pd Pd Pd Pd Pd Cu Cu Cu Sn Cu Cu Cu Sn Cu Cu Cu Sn Cu Cu Cu Sn Cu Cu Cu Sn Cu Cu Cu Sn Cu Cu Cu Sn Cu Cu Cu Sn Cu Cu Cu Sn Cu Cu Cu Sn Cu Cu Cu Sn Cu Cu Cu Sn Cu Cu Cu Sn Cu Cu Cu Sn Cu Cu Cu Sn Cu Cu Cu Sn Cu Cu Cu Sn Cu Cu Cu Sn", "substrate_atoms": 80, "positions_from_the_learned_potential_A": [[1.88, 1.46, 7.36], [4.67, 2.16, 7.36], [0.03, 0.01, 7.68], [2.82, 3.62, 7.68], [1.82, 5.73, 7.97], [4.62, 5.18, 7.97], [3.7, 0.37, 9.18], [0.9, 3.26, 9.17], [3.71, 3.24, 9.8], [0.9, 0.4, 9.81], [1.94, 5.16, 10.85], [4.74, 5.73, 10.85], [5.6, 3.62, 11.29], [2.79, 0.01, 11.3], [1.91, 2.13, 11.73], [4.71, 1.5, 11.73], [3.68, 4.07, 12.8], [0.88, 6.83, 12.8], [3.68, 6.83, 13.41], [0.88, 4.07, 13.41], [1.92, 1.51, 14.48], [4.72, 2.12, 14.48], [0.0, 0.0, 14.92], [2.8, 3.63, 14.92], [1.92, 5.75, 15.36], [4.72, 5.14, 15.36], [3.7, 0.45, 16.43], [1.06, 3.24, 16.5], [3.73, 3.12, 17.21], [0.8, 0.54, 17.23], [2.7, 5.58, 17.93], [5.49, 5.61, 17.87], [5.6, 3.45, 18.47], [2.74, 14.51, 18.45], [2.77, 1.96, 19.79], [0.01, 1.86, 20.08], [4.14, 4.4, 20.09], [0.02, 6.83, 20.26], [2.77, 6.77, 20.37], [1.41, 4.38, 20.1], [1.88, 8.73, 7.36], [4.67, 9.43, 7.36], [0.03, 7.28, 7.68], [2.82, 10.88, 7.68], [1.82, 12.99, 7.97], [4.62, 12.44, 7.97], [3.7, 7.63, 9.18], [0.9, 10.53, 9.17], [3.71, 10.5, 9.8], [0.9, 7.66, 9.81], [1.94, 12.42, 10.85], [4.74, 13.0, 10.85], [5.6, 10.88, 11.29], [2.79, 7.28, 11.3], [1.91, 9.4, 11.73], [4.71, 8.76, 11.73], [3.68, 11.33, 12.8], [0.88, 14.09, 12.8], [3.68, 14.09, 13.41], [0.88, 11.33, 13.41], [1.92, 8.77, 14.48], [4.72, 9.39, 14.48], [0.0, 7.26, 14.92], [2.8, 10.89, 14.92], [1.92, 13.02, 15.36], [4.72, 12.4, 15.36], [3.89, 7.61, 16.48], [0.85, 10.49, 16.31], [3.46, 10.24, 17.3], [1.03, 7.89, 17.06], [1.68, 12.44, 18.02], [4.5, 12.82, 18.03], [5.53, 10.76, 18.35], [2.82, 8.05, 18.45], [1.38, 9.25, 19.96], [4.21, 9.26, 20.02], [2.84, 11.64, 20.32], [1.34, 14.07, 20.26], [4.17, 14.12, 20.38], [0.07, 11.67, 20.44], [4.18, 10.58, 32.62], [0.09, 8.48, 32.65], [2.66, 8.49, 32.65], [1.37, 10.89, 32.96], [1.37, 7.68, 30.61], [0.05, 10.01, 30.63], [2.7, 10.02, 30.63], [4.17, 7.6, 30.66], [4.18, 10.64, 28.58], [0.01, 8.48, 28.55], [2.74, 8.48, 28.55], [1.38, 10.88, 28.5], [1.39, 7.79, 26.46], [5.53, 9.96, 26.47], [2.83, 9.96, 26.46], [4.18, 7.55, 26.45], [4.18, 10.55, 24.36], [0.07, 8.47, 24.41], [2.71, 8.46, 24.37], [1.38, 10.89, 24.41], [1.38, 7.75, 22.3], [0.04, 9.92, 22.28], [2.71, 9.95, 22.25], [4.23, 7.63, 22.35], [4.18, 0.89, 32.62], [0.09, 13.32, 32.65], [2.66, 13.33, 32.65], [1.37, 1.2, 32.96], [1.37, 12.53, 30.61], [0.05, 0.33, 30.63], [2.7, 0.33, 30.63], [4.17, 12.45, 30.66], [4.18, 0.96, 28.58], [0.01, 13.32, 28.55], [2.74, 13.32, 28.55], [1.38, 1.2, 28.5], [1.38, 12.67, 26.48], [5.5, 0.3, 26.48], [2.84, 0.3, 26.48], [4.17, 12.39, 26.47], [4.17, 1.0, 24.36], [0.04, 13.37, 24.44], [2.72, 13.38, 24.43], [1.37, 1.24, 24.45], [1.43, 12.61, 22.41], [0.04, 0.38, 22.36], [2.67, 0.42, 22.32], [4.17, 12.43, 22.45], [4.18, 5.73, 32.62], [0.09, 3.64, 32.65], [2.66, 3.64, 32.65], [1.37, 6.05, 32.96], [1.37, 2.84, 30.61], [0.05, 5.17, 30.63], [2.7, 5.17, 30.63], [4.17, 2.76, 30.66], [4.18, 5.8, 28.58], [0.01, 3.64, 28.55], [2.74, 3.64, 28.55], [1.38, 6.04, 28.5], [1.37, 3.01, 26.46], [5.52, 5.13, 26.44], [2.83, 5.14, 26.45], [4.17, 2.74, 26.46], [4.18, 5.76, 24.33], [5.59, 3.61, 24.3], [2.74, 3.61, 24.35], [1.37, 6.0, 24.37], [1.38, 2.8, 22.19], [0.02, 5.1, 22.24], [2.74, 5.07, 22.29], [4.13, 2.7, 22.16]], "relaxed_positions_A": [[1.88, 1.46, 7.36], [4.67, 2.16, 7.36], [0.03, 0.01, 7.68], [2.82, 3.62, 7.68], [1.82, 5.73, 7.97], [4.62, 5.18, 7.97], [3.7, 0.37, 9.18], [0.9, 3.26, 9.17], [3.71, 3.24, 9.8], [0.9, 0.4, 9.81], [1.94, 5.16, 10.85], [4.74, 5.73, 10.85], [5.6, 3.62, 11.29], [2.79, 0.01, 11.3], [1.91, 2.13, 11.73], [4.71, 1.5, 11.73], [3.68, 4.07, 12.8], [0.88, 6.83, 12.8], [3.68, 6.83, 13.41], [0.88, 4.07, 13.41], [1.92, 1.51, 14.48], [4.72, 2.12, 14.48], [0.0, 0.0, 14.92], [2.8, 3.63, 14.92], [1.92, 5.75, 15.36], [4.72, 5.14, 15.36], [3.7, 0.42, 16.41], [1.01, 3.23, 16.46], [3.71, 3.07, 17.18], [0.83, 0.52, 17.18], [2.58, 5.45, 17.92], [5.37, 5.65, 17.91], [5.58, 3.48, 18.45], [2.76, 14.55, 18.45], [2.77, 2.0, 19.75], [0.0, 1.91, 20.07], [4.13, 4.43, 20.13], [0.07, 6.86, 20.25], [2.81, 6.83, 20.22], [1.38, 4.4, 20.13], [1.88, 8.73, 7.36], [4.67, 9.43, 7.36], [0.03, 7.28, 7.68], [2.82, 10.88, 7.68], [1.82, 12.99, 7.97], [4.62, 12.44, 7.97], [3.7, 7.63, 9.18], [0.9, 10.53, 9.17], [3.71, 10.5, 9.8], [0.9, 7.66, 9.81], [1.94, 12.42, 10.85], [4.74, 13.0, 10.85], [5.6, 10.88, 11.29], [2.79, 7.28, 11.3], [1.91, 9.4, 11.73], [4.71, 8.76, 11.73], [3.68, 11.33, 12.8], [0.88, 14.09, 12.8], [3.68, 14.09, 13.41], [0.88, 11.33, 13.41], [1.92, 8.77, 14.48], [4.72, 9.39, 14.48], [0.0, 7.26, 14.92], [2.8, 10.89, 14.92], [1.92, 13.02, 15.36], [4.72, 12.4, 15.36], [3.82, 7.57, 16.5], [0.88, 10.49, 16.32], [3.57, 10.31, 17.17], [1.0, 7.87, 17.06], [1.74, 12.44, 18.03], [4.54, 12.87, 18.05], [5.57, 10.8, 18.37], [2.8, 8.32, 18.42], [1.37, 9.33, 20.02], [4.23, 9.32, 20.03], [2.82, 11.7, 20.38], [1.33, 14.11, 20.25], [4.16, 14.17, 20.41], [0.04, 11.74, 20.47], [4.17, 10.6, 32.67], [0.09, 8.51, 32.7], [2.65, 8.51, 32.7], [1.37, 10.91, 33.01], [1.37, 7.71, 30.66], [0.04, 10.04, 30.68], [2.7, 10.04, 30.68], [4.17, 7.63, 30.71], [4.17, 10.67, 28.63], [0.01, 8.5, 28.6], [2.74, 8.5, 28.6], [1.37, 10.91, 28.55], [1.38, 7.81, 26.49], [5.53, 9.96, 26.5], [2.82, 9.96, 26.49], [4.18, 7.57, 26.5], [4.19, 10.55, 24.39], [0.06, 8.46, 24.39], [2.73, 8.45, 24.38], [1.38, 10.9, 24.42], [1.42, 7.77, 22.27], [0.03, 9.94, 22.3], [2.75, 9.96, 22.27], [4.22, 7.62, 22.29], [4.17, 0.92, 32.67], [0.09, 13.35, 32.7], [2.65, 13.35, 32.7], [1.37, 1.23, 33.01], [1.37, 12.55, 30.66], [0.04, 0.36, 30.68], [2.7, 0.36, 30.68], [4.17, 12.47, 30.71], [4.17, 0.98, 28.63], [0.01, 13.34, 28.6], [2.74, 13.34, 28.6], [1.37, 1.22, 28.55], [1.37, 12.7, 26.51], [5.49, 0.31, 26.52], [2.84, 0.31, 26.52], [4.17, 12.39, 26.5], [4.16, 1.05, 24.38], [0.03, 13.41, 24.47], [2.71, 13.43, 24.45], [1.36, 1.29, 24.47], [1.4, 12.68, 22.43], [0.03, 0.41, 22.37], [2.64, 0.45, 22.33], [4.16, 12.48, 22.49], [4.17, 5.76, 32.67], [0.09, 3.66, 32.7], [2.65, 3.67, 32.7], [1.37, 6.07, 33.01], [1.37, 2.87, 30.66], [0.04, 5.2, 30.68], [2.7, 5.2, 30.68], [4.17, 2.79, 30.71], [4.17, 5.82, 28.63], [0.01, 3.66, 28.6], [2.74, 3.66, 28.6], [1.37, 6.07, 28.55], [1.36, 3.06, 26.48], [5.51, 5.15, 26.48], [2.83, 5.16, 26.48], [4.17, 2.76, 26.51], [4.17, 5.81, 24.35], [5.54, 3.63, 24.31], [2.76, 3.65, 24.34], [1.36, 6.02, 24.38], [1.36, 2.82, 22.2], [0.01, 5.12, 22.24], [2.73, 5.16, 22.26], [4.09, 2.71, 22.15]], "largest_force_eV_per_A": 0.074}, "notes_on_the_results": {"warnings": ["The joined cell has rearranged, moving an atom of Pd in Pd₄S by 1.5 Å, and another search could end elsewhere.", "The crystals have begun to react or mix, and the values include that. These atoms have lost at least half of their shortest bonds to their own crystal, and are bonded to the other: 1 Pd of Pd₄S (from S to Sn) and 1 Pd of Pd₄S (from S to Cu)."]}, "run_times": ["structure search with the learned potential PET-MAD and D3 (152 atoms): 468 s on 16 vCPUs (AMD EPYC).", "r²SCAN+rVV10 relaxation of a slab in our DFT code, 5 runs (72 to 152 atoms): 108 to 763 s each on 16 vCPUs (AMD EPYC).", "r²SCAN+rVV10 single point of a slab in our DFT code, 5 runs (72 to 152 atoms): 58 to 424 s each on 16 vCPUs (AMD EPYC, Intel Xeon)."]}